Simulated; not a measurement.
{"property": "binding of a point defect to a dislocation", "host": "Si", "host_structure": "diamond-cubic", "dislocation": "perfect screw dislocation", "burgers_vector": "1/2⟨110⟩, 3.85 Å long", "line": "⟨110⟩", "form": "glide set, reconstructed with a double period, which in r²SCAN lies 0.08 eV/Å above the lowest form found", "defect": "interstitial Ga", "series": ["Interstitials at the perfect screw dislocation (glide set) in Si, by defect", "Interstitial Ga at the dislocations of Si, by dislocation", "Interstitial Ga at the perfect screw dislocation (glide set) in diamond-cubic elements, by host"], "definition": "The defect's energy in the perfect crystal less that at its best place found at the core, each over the same cell without it, so that a positive value means attraction. The defect is defined by the atoms added and removed, and may take any shape. The main value has the Fermi level at the middle of each method's own gap, and on each side the charge that HSE06 makes stable there, among those found. The cores' own bands keep their filling.", "cell": "A periodic cell of 576 atoms, 15.4 Å long along the line, has two straight dislocations of opposite sign. Each lies 19 Å from the nearest other, and the cell was strained to cancel its mean stress, except along the line. They were begun undissociated, and the cell is too small for widely split partials. One dislocation takes the defect.", "method": "Plane-wave PAW DFT in our DFT code, at 0 K, with no vibrations or spin–orbit coupling. Every run has a cutoff of 330 eV (the middle of its fade, and below the program's default for many elements) and Gaussian smearing of 0.01 eV. r²SCAN relaxed the structures, at its own lattice. The values in HSE06 and a dielectric-dependent r²SCAN hybrid (8.5% exact exchange, which is 1/ε∞ in r²SCAN) are single points on those. Each supercell's energy follows our DFT code's search for lower electronic states, magnetic ones included. The reference is a perfect supercell of 576 atoms with the same length along the line. Forces are under 0.02 eV/Å, at the k-point (¼, ¼, ¼). Charged cells have Kumagai and Oba's correction, with r²SCAN's static permittivity (a mean of 11.7), and the two cells are aligned by the potential at the atoms farthest from the cores. A charge counts only where our own test finds its carriers bound to the defect, and not spread through the cell or along a core. A carrier that only a hybrid's own relaxation would trap is missed.", "search": "At the core the learned potential PET-MAD made 96 relaxations, from unlike hollows and other places and from random leaps. At each charge of the main search another learned potential relaxed 76 starts. In 144 more in all, the interstitial had changed places with a near atom. DFT relaxed 14 structures: the lowest of those, and at other charges its own lowest. The perfect crystal was searched likewise, with 10 in DFT.", "known_errors": "This kind of calculation missed its small check against measurements. In Si, r²SCAN binds neutral O 44% and neutral B 90% more strongly than measured, and neutral Au 53% more weakly, though measurements average over sites. A weaker check of sites, mostly against images of nitride alloys, passed with 9 of 10: in eight cases in GaN, AlN and diamond (four from one experiment) r²SCAN puts the solute on the observed side of the core, as its size alone would, and in GaN it picks the dislocation that gathers more Al, but not the one that gathers more Mg. Binding energies in other hosts, and the charge levels, are unchecked. In 15 repeats, a cell with 1.8 times the atoms changed r²SCAN's binding by 0.025 eV (3%) on average, and by up to 0.08 eV (20%) for a charged dopant in GaAs. In 5, a longer line changed it by 0.016 eV (1%) on average. In 29 random cases, two searches from different seeds, one twice as wide and neither with exchanges of atoms, gave main values within 0.05 eV in 25. For a vacancy and an interstitial in SiC they differed by 0.6 and 0.7 eV (19 and 66%). In 6 cases the energy at some charge differed by over 0.1 eV, so the other charges and the levels are less sure. On 67 bindings in 14 semiconductors, r²SCAN in VASP differed by 0.024 eV (2%) on average, and at most by 0.18 eV (43%), for Cu in InP. That leaves out five in which VASP ended in another spin state, and those in which it gave no value. In 58 tests of r²SCAN, PBEsol and RPBE on small cells, these settings gave forces within 0.5% of those at 600 eV with the default cores.", "charge": {"at_the_core": 0, "in_the_perfect_crystal": 1}, "binding_energy_eV": {"r²SCAN": 1.48, "HSE06": 1.46, "dielectric-dependent r²SCAN hybrid": 1.55}, "agreement": "All find attraction. They span 0.09 eV, or 6% of their mean size.", "by_charge": {"+3": {"r²SCAN at the core": "leaves holes in a band", "r²SCAN in the perfect crystal": "leaves holes in a band"}, "+1": {"r²SCAN at the core": "10 Si at 2.67–3.14 Å, 0.0 μB", "r²SCAN in the perfect crystal": "10 Si at 2.48–2.79 Å, 0.0 μB", "binding_eV": {"r²SCAN": 1.25, "HSE06": 1.37}}, "0": {"r²SCAN at the core": "3 Si at 2.35–2.46 Å, 1.0 μB", "r²SCAN in the perfect crystal": "leaves electrons in a band"}, "−1": {"r²SCAN at the core": "3 Si at 2.38–2.53 Å, 0.0 μB", "r²SCAN in the perfect crystal": "5 Si at 2.32–2.64 Å, 0.0 μB, and metastable, as freeing carriers to a band gains 0.50 eV"}, "−3": {"r²SCAN at the core": "not calculated", "r²SCAN in the perfect crystal": "leaves electrons in a band"}}, "charge_levels": {"about": "Transitions between the charges that count, in eV above the perfect crystal's valence edge, so with no shallow, hydrogen-like ones. HSE06 has only the charges that r²SCAN makes stable in or near its gap, at the core or in the crystal. The core's are given only within the window in which the clean core stays neutral, as judged by the clean array's bands and by opening a bond to trap two carriers.", "r²SCAN": {"crystal's_gap": 0.77, "in_the_perfect_crystal": "none found", "window": [0.21, 0.57], "at_the_core": {"0/−1": 0.37}, "binding_eV_with_the_Fermi_level_at_the_window's_ends": [1.3, 1.86]}, "HSE06": {"crystal's_gap": 1.15, "in_the_perfect_crystal": "none found", "window": [0.22, 0.95], "at_the_core": {"+1/0": 0.48, "0/−1": 0.66}, "binding_eV_with_the_Fermi_level_at_the_window's_ends": [1.37, 2.13]}}, "by_place": {"about": "r²SCAN's binding at each unlike place that it relaxed, with the charge +1 there and in the perfect crystal.", "columns": ["x from the core's middle (Å)", "y", "the clean site's volume (% over the crystal's)", "nearest atoms", "binding (eV)"], "rows": [[-1.2, 0.8, 4.7, "10 Si at 2.67–3.14 Å", 1.25], [0.4, -0.3, 2.9, "2 Si at 2.29 Å", 1.24], [-0.2, 0.6, 3.8, "3 Si at 2.40–2.48 Å", 1.23], [0.3, 1.5, 3.4, "8 Si at 2.55–2.95 Å", 1.09], [-0.3, -0.8, 4.2, "3 Si at 2.33–2.68 Å", 1.05], [-0.7, 2.7, 1.8, "4 Si at 2.40–2.49 Å", -0.58]]}, "structures_in_r²SCAN": {"about": "Of the main states. Atoms are given in Å from the guest, with z along the line, and at the core y normal to {111}. The crystal's nearest neighbours are 2.36 Å apart. An interstitial's clean site is the six nearest atoms of the clean cell. A Löwdin charge depends on its basis, and suits only a comparison of the two places.", "clean_core": {"period_ang": 7.7, "in_7.70_ang_of_line": {"rings_of_3_4_5_or_7_atoms": {"5": 4, "7": 8}, "atoms_without_their_four_usual_neighbours": {}}, "shortest_and_longest_bonds_ang": {"Si–Si": [2.29, 2.52]}, "least_and_greatest_bond_angle_deg": [92, 126]}, "at_the_core": {"ang_from_the_core's_middle": 0.6, "clean_site's_Voronoi_volume_percent_over_the_crystal's": 4.7, "electron's_potential_energy_at_the_clean_site_over_the_far_atoms'_eV": -0.14, "nearest_atoms": "3 Si at 2.35–2.46 Å", "host_atoms_that_moved_over_0.3_bonds": 2, "Lowdin_charge_e": 0.0, "moment_added_to_the_cell_muB": 1.0, "guest's_Hirshfeld_moment_muB": 0.04, "atoms": ["Ga 0.00 0.00 0.00", "Si 1.05 -1.25 1.69", "Si -0.53 2.20 0.85", "Si 0.81 -1.03 -2.08", "Si -0.71 -0.78 3.00", "Si -0.71 0.10 -3.34", "Si 1.71 2.96 0.52", "Si -2.76 -0.97 1.95", "Si -2.64 -0.84 -2.17", "Si 2.98 -0.18 -1.95", "Si 3.07 -0.19 1.94", "Si -3.65 -0.05 -0.17", "Si -1.67 3.14 -0.91", "Si 0.81 -3.49 1.16", "Si -0.56 2.38 -2.89", "Si 2.85 2.16 -1.50", "Si 4.11 -1.00 -0.08"]}, "in_the_perfect_crystal": {"nearest_atoms": "10 Si at 2.48–2.79 Å", "host_atoms_that_moved_over_0.3_bonds": 0, "Lowdin_charge_e": -0.04, "moment_added_to_the_cell_muB": 0.0, "charge_correction_eV": 0.06, "atoms": ["Ga 0.00 0.00 0.00", "Si -1.18 0.83 -2.02", "Si -1.17 0.83 2.02", "Si 2.34 0.83 0.00", "Si 0.00 -2.48 0.00", "Si 2.27 -1.60 0.00", "Si 1.13 1.61 -1.96", "Si -1.14 -1.60 -1.96", "Si 1.13 1.61 1.97", "Si -1.14 -1.60 1.96", "Si -2.27 1.61 0.00"]}}, "run_times": ["r²SCAN relaxation of the host alone in the dipole's cell, with a search for lower electronic states, in our DFT code (576 atoms): 301 s on 32 vCPUs (AMD EPYC).", "a search of a defect's sites and shapes, with the learned potential PET-MAD, 2 runs (576 atoms): 298 to 545 s each on 16 vCPUs (AMD EPYC, Intel Xeon).", "r²SCAN relaxation of the defect in the dipole's cell, with a search for lower electronic states, in our DFT code, 14 runs (577 atoms): 26 to 68 s each on one H100.", "relaxations with a learned potential, and not DFT, 15 runs (577 atoms): 6 to 23 s each on one shared H100.", "r²SCAN relaxation of the host after the guest has left, in the dipole's cell, with a search for lower electronic states, in our DFT code, 2 runs (576 atoms): 28 to 32 s each on one H100.", "HSE06 single point of the defect in the dipole's cell, with a search for lower electronic states, in our DFT code, 3 runs (577 atoms): 47 to 50 s each on one H100.", "HSE06 single point of the host alone in the dipole's cell, with a search for lower electronic states, in our DFT code (576 atoms): 44 s on one H200.", "r²SCAN relaxation of carriers that the clean core traps, in the dipole's cell, with a search for lower electronic states, in our DFT code, 2 runs (576 atoms): 362 to 719 s each on 32 vCPUs (AMD EPYC).", "dielectric-dependent r²SCAN hybrid single point of the defect in the dipole's cell, with a search for lower electronic states, in our DFT code (577 atoms): 68 s on one H100.", "dielectric-dependent r²SCAN hybrid single point of the host alone in the dipole's cell, with a search for lower electronic states, in our DFT code (576 atoms): 59 s on one H200.", "r²SCAN relaxation of the host alone in the perfect supercell, with a search for lower electronic states, in our DFT code (576 atoms): 321 s on 32 vCPUs (AMD EPYC).", "r²SCAN relaxation of the defect in the perfect supercell, with a search for lower electronic states, in our DFT code, 10 runs (577 atoms): 26 to 64 s each on one H100.", "HSE06 single point of the defect in the perfect supercell, with a search for lower electronic states, in our DFT code, 2 runs (577 atoms): 47 to 56 s each on one H100.", "HSE06 single point of the host alone in the perfect supercell, with a search for lower electronic states, in our DFT code (576 atoms): 47 s on one H100.", "dielectric-dependent r²SCAN hybrid single point of the defect in the perfect supercell, with a search for lower electronic states, in our DFT code (577 atoms): 60 s on one H100.", "dielectric-dependent r²SCAN hybrid single point of the host alone in the perfect supercell, with a search for lower electronic states, in our DFT code (576 atoms): 56 s on one H200."]}